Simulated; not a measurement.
{"formula": "Ba3YIr2O9", "space_group": "P-3m1", "property": "magnetic ordering temperature, exchange couplings and magnons", "method": {"name": "r²SCAN linear response, with a classical Monte Carlo", "program": "The DFT code and UppASD 6.0.2"}, "notes": ["These values belong to the calculated collinear order, which may well not be the real one, and another order would have others.", "The spins are turned slightly, with all the electrons free to relax, and the energy is mapped on E = −Σ J e·e over pairs of unit vectors, so a positive J favours parallel spins.", "The Curie–Weiss temperature is much rougher than an ordering temperature, and can have the wrong sign where couplings compete.", "A coupling's neighbours are the number of such pairs that an atom of its first site has, on average.", "An element's sites are numbered as they come in the structure.", "The values leave out spin–orbit coupling.", "The remaining notes are on the crystal's structure and ground state.", "Without a U, r²SCAN can turn an insulating oxide or halide with moments into a metal.", "The magnetic orders were compared without spin–orbit coupling, which is strong on Ir, and can change which is lowest.", "r²SCAN can give a metal moments that are too large, or that the real one lacks, and can choose the wrong order."], "caution": "Some of these results are doubtful; see the notes after them.", "values": {"curie_temperature_K": 308, "mean_field_temperature_K": 694, "curie_weiss_temperature_K": 694, "model_keeps_the_order": true, "magnon_bandwidth_meV": 612, "spin_wave_stiffness_meV_Å2": 332, "exchange_stiffness_pJ_per_m": 1.9, "mean_spins_with_what_they_induce_μB": {"Ir": 1.5}, "chief_couplings": [{"pair": "Ir–Ir", "distance_Å": 4.05, "neighbours": 3, "J_meV": 68.5}, {"pair": "Ir–Ir", "distance_Å": 5.83, "neighbours": 6, "J_meV": -6.3}, {"pair": "Ir–Ir", "distance_Å": 5.94, "neighbours": 3, "J_meV": 4.6}, {"pair": "Ir–Ir", "distance_Å": 9.18, "neighbours": 6, "J_meV": 2.2}]}, "structure": {"cell": {"a": 5.827, "c": 7.153}, "sites": [["Ba", "1a", 0, 0, 0], ["Ba", "2d", "1/3", "2/3", 0.3274], ["Y", "1b", 0, 0, 0.5], ["Ir", "2d", "1/3", "2/3", 0.8421], ["O", "3e", 0.5, 0, 0], ["O", "6i", 0.1767, 0.8233, 0.6811]], "relaxed_in": "r²SCAN", "starting_structure": "a calculated one from the Alexandria database"}, "ground_state": {"method": "r²SCAN", "program": "dft", "energy_above_hull_meV_per_atom": 18, "magnetic_order": "ferromagnetic"}, "notes_on_the_results": {"notes": ["An oxide or a halide without a gap is often a false metal, whose couplings can be far from the real crystal's.", "In this calculation it is a metal. The moment on O1 (0.22 μB) counts as induced, and not as a spin. Induced moments are by Hirshfeld's partitioning.", "All of one atom's couplings add up to: Ir +179 meV. The model fades them out between 12 and 24 Å, and each sum is of the faded ones, though the chief couplings are given whole.", "In the model this order is stable against every small turn, so no spiral, canting or other order lies lower.", "The magnons are from linear spin-wave theory without anisotropy. Their stiffness is the geometric mean of three principal values that run from 150 to 500 meV Å². The higher magnons would be broadened by the electrons' spin flips.", "The response is on a k-mesh of 525 points, with a smearing of 0.1 eV.", "A metal's distant couplings converge slowly. In our test on 142 metals of up to 16 atoms, by the force theorem, a k-mesh 1.5 times as fine, with the couplings faded out by 36 Å, changed the mean-field temperature by a median 1%. It changed those stiffnesses and magnon speeds that we would give as values by a median 3%, and one in ten by over 14%, and it reversed the order's stability against small turns in 9 of the metals.", "The remaining notes are on the crystal's structure and ground state.", "The crystal lies 18 meV per atom above another structure of this formula, one from the Materials Project in space group P6_3/mmc.", "The Ir ions lie on a symmetry axis and, by a rough count from the net moment, may have their d level partly filled, and no run started from a Jahn–Teller distortion that alternates from ion to ion. So r²SCAN could have missed a gap that needs such a distortion, or an order of the orbitals or charges."]}, "run_times": {"this_property": ["r²SCAN single point (15 atoms, 100 k-points, spin-polarised, light settings): 26 s on 4 vCPUs (Intel Xeon).", "r²SCAN single point with exchange couplings (15 atoms, 525 k-points, spin-polarised): 12 min on 8 vCPUs (Intel Xeon).", "UppASD, classical Heisenberg Monte Carlo temperature scan with the model's ground state and spin waves (2 spins and 543 couplings per cell, supercells of some thousands of spins): 3.0 min on 2 vCPUs (AMD EPYC).", "Together these used 1.8 vCPU-hours."]}}